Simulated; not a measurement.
{"formula": "Zr2Co3Ge", "space_group": "R-3m", "property": "optical response and colour of a metal", "method": {"name": "r²SCAN", "program": "dft", "known_error": "In our tests on 21 metals, its reflectance near 633 nm missed the measured one by 4 percentage points in the median, but by 19 to 28 in copper, TiN and AuAl₂, and in an earlier test by 38 in VN."}, "notes": ["The spectrum is that of independent particles, without local fields or spin–orbit coupling. The free electrons' damping isn't calculated, but taken as 0.1 eV. The transitions between bands are smeared by 0.1 eV, and their lifetimes, which would smooth peaks and dips, are left out.", "A reflectance is a flat surface's at normal incidence, and the colour is that of its mirror reflection in daylight. They and ε are means over polarisations. The film is free-standing and has that mean ε, and the sunlight is AM1.5G. The sphere is far smaller than the wavelength, and a value for a range is a mean over photon energy. The dip is the lowest clear local minimum from 390 to 750 nm, and its place is only rough.", "The lowest plasmon is taken as the first energy at which ε₁ rises through zero with an ε₂ under 2, or under 5 if that zero is sharp. The strongest peak of energy loss can lie far higher. Over 8 eV ε₁ often grazes zero, so the plasmon can be many eV wide, and another zero could have counted. Its energy hasn't been tested against measurement.", "The remaining notes are on the crystal's structure and ground state.", "r²SCAN puts the magnetic metals Cr, Fe and Co too low in energy beside many of their compounds, so one that has been made can seem unstable, most of all where that element is among its competing phases."], "caution": "The crystal's structure or ground state is in some doubt; see the notes after the results.", "structure": {"cell": {"a": 5.009, "c": 11.617}, "sites": [["Zr", "6c", 0, 0, 0.3771], ["Co", "9d", 0.5, 0, 0.5], ["Ge", "3a", 0, 0, 0]], "relaxed_in": "r²SCAN", "starting_structure": "a calculated one from the Alexandria database"}, "values": {"unscreened_plasma_energy_of_free_electrons_eV": 3.96, "least_unscreened_plasma_energy_over_polarisations_eV": 3.12, "polarisation_of_plasmon_and_onset": "along c", "lowest_plasmon_eV": 18.05, "interband_onset_eV": null, "reflectance_percent": {"450 nm": 59, "550 nm": 55, "633 nm": 56, "650 nm": 57}, "permittivity_at_633_nm": {"ε1": -0.4, "ε2": 23}, "dip_in_reflectance": {"wavelength_nm": 560, "reflectance_percent": 55}, "interband_ε2": {"0.5 eV": 70, "0.75 eV": 46, "1 eV": 39, "1.25 eV": 39, "1.5 eV": 35, "2 eV": 22, "3 eV": 16, "5 eV": 9.3}, "plasmonic_quality_−ε1/ε2_at_633_nm": 0.02, "colour_CIELAB": {"L*": 80, "a*": 0, "b*": -3, "C*": 3}, "sunlight_absorbed_by_an_opaque_piece_percent": 38, "daylight_through_a_10_nm_film_percent": 19, "width_of_hyperbolic_range_eV": 0.0, "absorption_of_a_small_sphere_in_water_um2_per_um3": {"400 to 700 nm": 13, "700 to 1350 nm": 4.3}, "mean_interband_ε2_from_800_to_2500_nm": 43}, "ground_state": {"method": "r²SCAN", "program": "dft", "energy_above_hull_meV_per_atom": 119, "magnetic_order": "none"}, "notes_on_the_results": {"notes": ["The free electrons' plasma energy is 3.96 eV (3.1 across c and 5.3 along c). The plasmon is given for light polarised along c, where the crystal conducts best. That polarisation's ε₁ first rises through zero at 1.71 eV, but with an ε₂ of 18 that is too damped to count as a plasmon. The lowest zero that is sharp, or has little loss, is the plasmon at 18.05 eV.", "For light polarised along c, the ε₂ of the transitions between bands is already over 1 at 0.3 eV, the lowest energy that is looked at, so no onset is given. A clear window, in which it stays under 1 just above the plasmon, is looked for only where the plasmon lies under 5 eV.", "At 633 nm, by axis, ε is −2.2 + 24i across c and 3.1 + 22i along c. Depending on the polarisation, it reflects 58% across c and 53% along c, a contrast of 5 points.", "The absorption of a small sphere of it in water has no strong, clear peak between 0.5 and 5 eV, but rises to 57 μm² per μm³ by 5 eV. The sphere's plasmon needs ε₁ near −3.5 and a small ε₂.", "From 1.71 eV to 2.64 eV, ε₁ is negative for one polarisation and positive for another, and that is the widest of several such stretches. But to count as hyperbolic it has to be larger in size than ε₂ in both, and no such range is 0.05 eV wide. Within that stretch it comes nearest at 2.43 eV, where ε is −3.7 + 23i across c and 4.2 + 28i along c.", "The remaining notes are on the crystal's structure and ground state.", "Another structure of this formula, one built by analogy with a form of Zr₂Fe₃Ge, in space group P6_3/mmc, lies 24 meV per atom below the crystal."]}, "run_times": {"this_property": ["r²SCAN single point with independent-particle optics (6 atoms, 9×9×9 k-mesh, 98 bands, k·p interpolation between the k-points): 38 s on 4 vCPUs (AMD EPYC)."]}}